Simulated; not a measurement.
{"formula": "La13Ga2", "space_group": "P-1", "property": "Bader charges", "method": {"name": "r²SCAN, with Bader's analysis of the density", "program": "our DFT code", "known_error": "In our tests on over 100 crystals, our DFT code's and VASP's mean charges of an element differed by 0.01 e in the median, and by about 0.3 e at most, in perchlorates, where our DFT code's match a calculation with all the electrons."}, "notes": ["Sites are numbered by element in the order of the structure's list, and are given only where an element's atoms differ by 0.05 e or more.", "A Bader charge is not an oxidation state: in a salt it's usually smaller, and in an alloy it also counts how the atoms share the space.", "Our own script averages the atoms' charges, and gives any maximum of the density on a bond between two like atoms of a non-metal or metalloid to those atoms."], "caution": "Some of these results are doubtful; see the notes after them.", "structure": {"cell": {"a": 6.657, "b": 8.845, "c": 9.843, "alpha": 67.85, "beta": 77.18, "gamma": 81.08}, "sites": [["La", "1a", 0, 0, 0], ["La", "2i", 0.0527, 0.4312, 0.7087], ["La", "2i", 0.2134, 0.1689, 0.2432], ["La", "2i", 0.2516, 0.5979, 0.948], ["La", "2i", 0.2656, 0.973, 0.6395], ["La", "2i", 0.4551, 0.357, 0.4368], ["La", "2i", 0.4651, 0.7885, 0.1602], ["Ga", "2i", 0.1086, 0.7784, 0.4481]], "relaxed_in": "r²SCAN", "starting_structure": "a calculated one from the Alexandria database"}, "values": {"mean_charges_e": null}, "ground_state": {"method": "r²SCAN", "program": "our DFT code", "energy_above_hull_meV_per_atom": 44, "magnetic_order": "ferrimagnetic", "kind_of_order_is_decided_in_this_method": false}, "notes_on_the_results": {"notes": ["A run for this analysis departs from the ground state's: a moment differs by 0.29 μB. So one of the two isn't converged, or they are in different states. For that reason its figures, which follow, don't count as the crystal's values.", "Bader charges, in e, as each element's mean: La +0.26 and Ga −1.66.", "Where an element's atoms differ, their charges by site are: La1 +0.16, La2 +0.38, La3 +0.53, La4 −0.16, La5 +0.29, La6 +0.24 and La7 +0.29.", "The atoms' regions have mean volumes, in Å³, of: La 34.9 and Ga 33.9.", "The remaining notes are on the crystal's structure and ground state.", "The magnetic order is undecided, since a rougher run with opposed spins, which are slight within the atomic spheres, ended near or below parallel spins and wasn't followed up. DFT often gives a metal weak moments that the real one lacks, so this one's may not be real."]}, "run_times": {"this_property": ["Our DFT code, r²SCAN single point with Bader charges, 2 runs (15 atoms, 180 k-points, spin-polarised): 7.8 to 10 min each on 16 vCPUs (AMD EPYC)."]}}